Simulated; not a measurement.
{"formula": "HfIrAuZn", "space_group": "I-4m2", "property": "orbital make-up of the electronic states", "method": {"name": "r²SCAN, with Löwdin's projections of the states", "program": "our DFT code", "known_error": "In our tests on 61 crystals, our DFT code and VASP agreed within 0.05 eV on a centre and 1 point on a share nine times in ten, but another choice of orbitals often changes a share by 10 to 60% of itself, and typically moves a centre by 0.1 eV, or by 0.3 for an early metal's d and 0.7 for a metal's p."}, "notes": ["Our DFT code projects the states on free atoms' orbitals, made orthogonal by Löwdin's method, and our own script averages over energy, so counts and shares are approximate.", "A shell's centre is the mean energy of the middle 80% of its filled states, over all its element's atoms, and its marks are the means around their 10% and 90% points. Its count includes its share of the bonds, so a formally empty shell has one too.", "In our tests against measurement (in arXiv:1505.05245 and arXiv:2007.11150), r²SCAN put the d states of Zn and Cd 1.6 to 3.2 eV too high.", "Energies are from the Fermi level, and states are counted down to −12 eV, or −17 for Hf 5d and Zn 3d. A shell may have gaps between its marks, so its centre is a mean and needn't be a level. Weight in a distant band can pull a mark far out, and the centre too.", "Densities of states are of both spins, and are converged to about 5%, except beside narrow peaks and in dips. Those at the Fermi level are averaged over about 0.1 eV, so beside a steep edge they take in its tail.", "The rest of the states lies in shells that aren't named, such as most elements' outer s, or in no orbital, as between the atoms. Most metals' empty p shells aren't projected on, so their neighbours' counts and shares take in part of that weight.", "These states are calculated without spin–orbit coupling, which would split Au 5d, Hf 5d and Ir 5d."], "values": {"filled_shells": {"Hf 5d": {"electrons_per_atom": 3.3, "centre_eV": -3.53, "lower_mark_eV": -7.3, "upper_mark_eV": -0.8}, "Ir 5d": {"electrons_per_atom": 8.2, "centre_eV": -3.18, "lower_mark_eV": -5.9, "upper_mark_eV": -1.9}, "Au 5d": {"electrons_per_atom": 9.5, "centre_eV": -6.14, "lower_mark_eV": -7.4, "upper_mark_eV": -4.0}, "Zn 3d": {"electrons_per_atom": 9.9, "centre_eV": -7.99, "lower_mark_eV": -8.2, "upper_mark_eV": -7.0}}, "states_at_the_fermi_level_per_eV_per_atom": 0.14, "mean_states_per_eV_per_atom_in_ranges_from_the_fermi_level": {"−1.5 to 0 eV": 0.32, "−0.3 to 0 eV": null, "0 to 0.3 eV": 0.37, "0 to 1.5 eV": 0.53}, "shares_at_the_fermi_level_percent": {"Hf 5d": 32, "Ir 5d": 21, "Au 5d": 13, "Zn 3d": 1, "the rest": 33}, "states_at_the_fermi_level_per_eV_per_atom_of_its_element": {"Hf 5d": 0.18, "Ir 5d": 0.12, "Au 5d": 0.073, "Zn 3d": 0.003}}, "structure": {"cell": {"a": 4.069, "c": 7.802}, "sites": [["Hf", "2a", 0, 0, 0], ["Ir", "2c", 0, 0.5, 0.25], ["Au", "2d", 0, 0.5, 0.75], ["Zn", "2b", 0, 0, 0.5]], "relaxed_in": "r²SCAN", "starting_structure": "a calculated one from the Alexandria database"}, "ground_state": {"method": "r²SCAN", "program": "our DFT code", "energy_above_hull_meV_per_atom": 100, "magnetic_order": "none"}, "notes_on_the_results": {"notes": ["No value is given for the mean density of states from −0.3 to 0 eV, since the k-mesh may be too coarse for it.", "Within 1.5 eV of the Fermi level the density of states, per eV and atom and averaged over about 0.1 eV, is highest (1.14) at +0.50 eV. It stays above half of that from +0.23 to +0.68 eV."]}, "run_times": {"this_property": ["Our DFT code, r²SCAN single point with density of states (4 atoms, 10×10×10 k-mesh, 18×18×18 k-mesh for the density of states): 38 s on 4 vCPUs (AMD EPYC)."]}}